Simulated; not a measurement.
{"formula": "PaOsPO", "space_group": "P4/nmm", "property": "Mössbauer parameters", "of": {"nucleus": "189Os"}, "method": {"name": "r²SCAN", "program": "dft", "known_error": "These runs use's own PAW data, which differ from the ground state's."}, "notes": ["The parameters are for atoms at rest. Velocities are for the γ ray of 36.2 keV. The coupling is eQVzz, for the ground level's tabulated quadrupole moment Q of +860 mb (Stone, IAEA, INDC(NDS)-0833, 2021).", "The isomer shift is against a source of ¹⁸⁹Ir, from the density at the nucleus by a straight line that is fitted to the measured shifts of 5 sites. So few sites, none of them in an alloy, make the known error itself unsure, and three of them are complex ions, which we calculated in salts of our own choice. We haven't compared this nucleus's calculated couplings with measured ones.", "Spin–orbit coupling is left out, which can move the gradients at and beside Pa and Os. In our tests it moved some heavy elements' by next to nothing, and Bi's in Bi₂Se₃ by over half.", "The remaining notes are on the crystal's structure and ground state.", "Few compounds of Pa have been made, so a missing competing phase is likelier than usual."], "caution": "The crystal's structure or ground state is in some doubt; see the notes after the results.", "structure": {"origin_choice": 2, "cell": {"a": 3.966, "c": 7.681}, "sites": [["Pa", "2c", 0.25, 0.25, 0.3301], ["Os", "2a", 0.75, 0.25, 0], ["P", "2c", 0.25, 0.25, 0.8384], ["O", "2b", 0.75, 0.25, 0.5]], "relaxed_in": "r²SCAN", "starting_structure": "a calculated one from the Alexandria database"}, "values": {"sites": {"Os": {"isomer_shift_mm_per_s": 0.27, "quadrupole_coupling_mm_per_s": 1.97, "Vzz_1e21_V_per_m2": 2.77, "asymmetry": 0, "Vzz_axis": "along c"}}}, "ground_state": {"method": "r²SCAN", "program": "dft", "energy_above_hull_meV_per_atom": 0, "magnetic_order": "none"}, "notes_on_the_results": {"notes": ["By Löwdin's projections in the DFT code, Os's d orbitals hold 7.13 electrons, and dxy + dx²−y² − (dxz + dyz)/2 − dz² is −0.05, with z along the axis of Vzz. These counts move charge from anions to cations, so they compare only between sites with like neighbours, and to about 0.03 electron. A positive imbalance makes Vzz more positive, but uneven p orbitals, which aren't counted, often outweigh it.", "The remaining notes are on the crystal's structure and ground state.", "In r²SCAN, a gap as narrow as this crystal's is often half the real one, or less.", "Spin–orbit coupling takes the ground state's density of states at the Fermi level from 0.00 to 0.08 per eV per atom."]}, "run_times": {"this_property": ["r²SCAN single point with electric field gradients (8 atoms, 3,150 k-points): 87 s on 4 vCPUs (Intel Xeon).", "r²SCAN single point with electric field gradients on a coarser k-mesh as a check (8 atoms, 1,536 k-points): 2.0 min on 4 vCPUs (Intel Xeon).", "r²SCAN single point (8 atoms, 810 k-points): 47 s on 4 vCPUs (Intel Xeon).", "Together these used 17 vCPU-minutes."]}}